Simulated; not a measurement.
{"formula": "BaGeSe2", "space_group": "Pmc2_1", "property": "lattice thermal conductivity", "of": {"temperature_K": 600}, "method": {"name": "the phonons' Boltzmann equation with three-phonon, four-phonon and isotope scattering, and wave-like tunnelling between branches, on forces from r²SCAN+rVV10", "program": "The DFT code, phono3py 4.13 and FourPhonon 1.3, with our own scripts for the force constants", "known_error": "In our test of r²SCAN near 300 K on 7 crystals with such strongly damped phonons, it was typically a factor of 1.4 from the measured value, and mostly too low."}, "notes": ["The crystal is taken as perfectly ordered, and any mixing of its elements on one kind of site, as in a solid solution, would usually lower the conductivity, and greatly if their masses differ widely.", "The conductivity is a mean over directions, for the perfect lattice as it is at 0 K, whether or not that survives to this temperature.", "The force constants were fitted to the forces in 178 randomly displaced supercells, with Born charges found by perturbation theory with r²SCAN.", "The strongest bonds set the cubic forces' share, which says little of a loosely held atom.", "The carriers' medians are weighted by the heat that each mode carries, and that of the free path needn't be the product of the other two. These medians follow whichever modes still carry the heat, so more scattering can raise them.", "Branches are counted from the lowest at each wavevector.", "The phonons' mesh has 1,275 wavevectors, and a listed mode's share of the heat is that of all its equivalent wavevectors together. The modes nearest Γ also stand for the longer waves that the mesh misses, so their shares, and those of the lowest frequencies, depend on the mesh.", "Tunnelling between branches is in the conductivity, and is left out of the shares of the heat and of the medians.", "An element's sites are numbered in the order in which the structure lists them.", "Wavevectors q are in the reciprocal axes of the conventional cell."], "caution": "Some of these results are doubtful; see the notes after them.", "structure": {"cell": {"a": 4.284, "b": 4.554, "c": 11.793}, "sites": [["Ba", "2a", 0, 0.2101, 0], ["Ge", "2b", 0.5, 0.3822, 0.2296], ["Se", "2a", 0, 0.277, 0.716], ["Se", "2b", 0.5, 0.2936, 0.43]], "relaxed_in": "r²SCAN+rVV10", "starting_structure": "a calculated one from the Open Quantum Materials Database"}, "values": {"conductivity_W_per_m_K": 1.0, "conductivity_by_axis_W_per_m_K": {"a": 1.2, "b": 0.91, "c": 0.85}, "isotopically_pure_conductivity_W_per_m_K": 1.0, "conductivity_in_100_nm_grains_W_per_m_K": 0.87, "conductivity_by_axis_within_one_100_nm_grain_W_per_m_K": {"a": 1.1, "b": 0.78, "c": 0.72}, "frequency_below_which_heat_is_carried_in_100_nm_grains_cm-1": {"50%": 45, "90%": 104}, "percent_of_heat_by_the_lowest_three_branches_in_100_nm_grains": 58, "lattice_thermal_diffusivity_mm2_per_s": 0.7, "isochoric_heat_capacity_MJ_per_m3_K": 1.43, "heat_carriers": {"median_free_path_nm": 8.9, "median_speed_km_per_s": 1.8, "median_lifetime_ps": 4.6, "percent_of_heat_capacity_that_carries_half_the_heat": 1.7}, "frequency_below_which_heat_is_carried_cm-1": {"50%": 41, "90%": 94}, "percent_of_heat_by_frequency_cm-1": {"0 to 20": 19, "20 to 40": 30, "40 to 60": 23, "60 to 80": 12, "80 to 100": 6, "100 to 120": 4, "120 to 140": 2, "over 140": 3}, "percent_of_heat_by_branch": {"1": 23, "2": 20, "3": 20, "4": 6, "5": 8, "6": 3, "7 to 24": 20}, "modes_that_carry_the_most_heat": [{"branch": 3, "at": "q = (0, 1/15, 0)", "equivalent_wavevectors": 2, "frequency_cm-1": 16, "speed_km_per_s": 3.3, "lifetime_ps": 34, "percent_of_heat": 2.1}, {"branch": 3, "at": "q = (1/17, 1/15, 1/5)", "equivalent_wavevectors": 8, "frequency_cm-1": 32, "speed_km_per_s": 3.4, "lifetime_ps": 7.5, "percent_of_heat": 1.6}, {"branch": 1, "at": "q = (1/17, 0, 0)", "equivalent_wavevectors": 2, "frequency_cm-1": 9, "speed_km_per_s": 2.3, "lifetime_ps": 57, "percent_of_heat": 1.6}, {"branch": 3, "at": "q = (0, 0, 1/5)", "equivalent_wavevectors": 2, "frequency_cm-1": 21, "speed_km_per_s": 3.7, "lifetime_ps": 16, "percent_of_heat": 1.6}, {"branch": 3, "at": "q = (1/17, 0, 1/5)", "equivalent_wavevectors": 4, "frequency_cm-1": 26, "speed_km_per_s": 3.4, "lifetime_ps": 11, "percent_of_heat": 1.5}, {"branch": 2, "at": "q = (0, 0, 1/5)", "equivalent_wavevectors": 2, "frequency_cm-1": 12, "speed_km_per_s": 2.1, "lifetime_ps": 42, "percent_of_heat": 1.4}, {"branch": 1, "at": "q = (0, 1/15, 1/5)", "equivalent_wavevectors": 4, "frequency_cm-1": 15, "speed_km_per_s": 1.9, "lifetime_ps": 33, "percent_of_heat": 1.4}, {"branch": 2, "at": "q = (1/17, 1/15, 0)", "equivalent_wavevectors": 4, "frequency_cm-1": 14, "speed_km_per_s": 2.0, "lifetime_ps": 33, "percent_of_heat": 1.4}], "heat_capacity_weighted_anharmonic_linewidth_percent_of_frequency": 5.3, "cubic_forces_at_classical_thermal_displacements_percent_of_harmonic": 29, "four_phonon_percent_of_heat_carrying_phonons_scattering": 10, "tunnelling_percent_of_conductivity": 15}, "ground_state": {"method": "r²SCAN+rVV10", "program": "dft", "energy_above_hull_meV_per_atom": 82, "magnetic_order": "none"}, "notes_on_the_results": {"notes": ["The conductivity would be 11% higher without four-phonon scattering, and 1% lower in the relaxation-time approximation.", "Our own correction for the longest sound waves, which phono3py's mesh samples poorly, gives 8% of the conductivity.", "The grains' walls are taken to scatter every phonon. The conductivity in grains includes 0.15 W/(m K) of tunnelling, which was calculated again with the walls' scattering added to the modes' widths. The values by axis within one grain include tunnelling.", "Tunnelling isn't calculated again for the mean values without four-phonon scattering and with one isotope of each element, but is held at 0.15 W/(m K).", "By the fitted force constants, the lowest optical mode at Γ is 46 cm⁻¹, moving the atoms mostly along a, with 51% of its kinetic energy on Ba and 45% on Se (30% on Se2 and 15% on Se1); and the lowest mode of the waves that double the cell, at q = (0, 0, 1/2), is 27 cm⁻¹, moving the atoms mostly along b, with 42% of its kinetic energy on Se (22% on Se2 and 20% on Se1), 39% on Ba and 19% on Ge. Under 40 cm⁻¹ the fit can be off by tens of cm⁻¹, and can hide a weak instability. A mode can be low because its atoms are heavy, so these shares needn't show which atom is held most loosely.", "At 600 K its phonons are strongly damped. Heat then also shifts their frequencies, which is left out, and can change the value by a third or more.", "A separate calculation of its harmonic spectrum, by frozen waves, found no imaginary mode at its own wavevectors.", "The remaining notes are on the crystal's structure and ground state.", "At its size, the gap in r²SCAN+rVV10 is typically 20 to 40% too narrow, by our tests, and can be under half the real one."]}, "run_times": {"this_property": ["Drawing of randomly displaced supercells: 1 s on 4 vCPUs (AMD EPYC).", "r²SCAN+rVV10 single point, 182 runs: from 5 s (24 atoms, 12 k-points) to 25 s (40 atoms, 18 k-points) on 16 vCPUs, summing to 34 min.", "r²SCAN DFPT permittivity and Born charges with their ground state (8 atoms, 100 k-points, 400-point k-mesh for the density and further k-points of its own for the field's response): 80 s on 16 vCPUs (AMD EPYC).", "phono3py and FourPhonon, phonon Boltzmann transport with three-phonon scattering and randomly sampled four-phonon processes, after a fit of force constants to given forces (8 atoms, 1,275 three-phonon q-points): 4.1 min on 16 vCPUs (AMD EPYC).", "Together these used 10 vCPU-hours."]}}